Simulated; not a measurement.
{"formula": "Ba6PS4", "space_group": "Cmcm", "property": "Bader charges", "method": {"name": "r²SCAN+rVV10, with Bader's analysis of the density", "program": "our DFT code", "known_error": "In our tests on over 100 crystals, our DFT code's and VASP's mean charges of an element differed by 0.01 e in the median, and by about 0.3 e at most, in perchlorates, where our DFT code's match a calculation with all the electrons."}, "notes": ["Sites are numbered by element in the order of the structure's list, and are given only where an element's atoms differ by 0.05 e or more.", "A Bader charge is not an oxidation state: in a salt it's usually smaller, and in an alloy it also counts how the atoms share the space.", "Our own script averages the atoms' charges, and gives any maximum of the density on a bond between two like atoms of a non-metal or metalloid to those atoms.", "Electrons between the atoms, as in an electride, count as an atom's unless the density has a maximum there.", "The remaining notes are on the crystal's structure and ground state.", "r²SCAN+rVV10 can give a metal moments that are too large, or that the real one lacks, and can choose the wrong order."], "caution": "The crystal's structure or ground state is in some doubt; see the notes after the results.", "structure": {"cell": {"a": 4.518, "b": 14.787, "c": 22.697}, "sites": [["Ba", "4a", 0, 0, 0], ["Ba", "4c", 0, 0.1835, 0.25], ["Ba", "8f", 0, 0.2751, 0.5852], ["Ba", "8f", 0, 0.4499, 0.1678], ["P", "4c", 0, 0.842, 0.25], ["S", "8f", 0, 0.091, 0.1253], ["S", "8f", 0, 0.3615, 0.0424]], "relaxed_in": "r²SCAN+rVV10", "starting_structure": "a calculated one from the Alexandria database"}, "values": {"mean_charges_e": {"Ba": 1.33, "P": -1.94, "S": -1.48}, "charges_of_unlike_sites_e": {"Ba1": 1.43, "Ba2": 1.18, "Ba3": 1.42, "Ba4": 1.26}, "mean_basin_volumes_Å3": {"Ba": 30.4, "P": 47.0, "S": 36.8}, "electrons_outside_the_atoms_per_formula_unit": 0.12}, "ground_state": {"method": "r²SCAN+rVV10", "program": "our DFT code", "energy_above_hull_meV_per_atom": 46, "magnetic_order": "ferromagnetic", "kind_of_order_is_decided_in_this_method": false}, "notes_on_the_results": {"notes": ["The density has maxima away from the nuclei, whose 0.12 electrons per formula unit belong to no atom.", "The remaining notes are on the crystal's structure and ground state.", "The magnetic order is undecided, since a rougher run with opposed spins, which are slight within the atomic spheres, ended near or below parallel spins and wasn't followed up.", "The ground state's Fermi level lies about 0.3 eV above a gap of about 1.0 eV, with 2 electrons between them for every 22 atoms."]}, "run_times": {"this_property": ["Our DFT code, r²SCAN+rVV10 single point with Bader charges (22 atoms, 225 k-points, spin-polarised): 3.0 min on 16 vCPUs (AMD EPYC)."]}}